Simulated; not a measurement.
{"title": "On α-AlF₃(01-12) at its fivefold site, one Al atom takes 1 THF", "sort": "ligand addition", "process": "A model of a step in thermal atomic layer etching. Materials and reagents are varied systematically, so this pair needn't be a known or workable etch.", "surface": "α-AlF₃(01-12) at its fivefold site. The reacting atom is one of the top Al atoms, chosen for its low coordination. It starts with 5 F as neighbours, of which no F is terminal.", "notation": "Each energy is that of its equation's right side less the left, so it's negative where energy is released. What isn't in square brackets is a gas. THF is tetrahydrofuran.", "series": [{"series": "On fluorides and fluorinated surfaces, a metal atom takes 1 THF", "what_changes": "the surface", "here": "α-AlF₃(01-12) at its fivefold site"}, {"series": "On surfaces of AlF₃, a metal atom takes 1 THF", "what_changes": "the face or the site", "here": "α-AlF₃(01-12) at its fivefold site"}, {"series": "On α-AlF₃(01-12) at its fivefold site, one Al atom takes 1 of a neutral base", "what_changes": "the ligand", "here": "THF"}, {"series": "On α-AlF₃(01-12) at its fivefold site, one Al atom takes one THF after another", "what_changes": "their number", "here": 1}], "method": {"slab": "The slab was cut from the crystal, at r²SCAN+rVV10's lattice, as a stoichiometric and nonpolar one whose ending the learned potential PET-MAD chose. Both its sides were relaxed in r²SCAN+rVV10 before its lowest atoms were held. For this record DFT relaxed all but the 56 held atoms of the slab's 192 (Al₄₈F₁₄₄), in a periodic cell of 13.87 by 13.87 Å at 88° (1.92 nm²) that is 30 Å high.", "dft": "Plane-wave PAW DFT in our DFT code, with a cutoff of 570 eV (around which the plane waves fade out), the Γ point alone, Gaussian smearing of 0.02 eV and a dipole correction. Each gas is one molecule in a box, at the same cutoff. Structures were converged on r²SCAN+rVV10's own forces, to 0.03 eV/Å unless a doubt says otherwise, by our optimiser, in which a learned potential only chooses the next point. Each energy is then a single point with a search for lower electronic states, magnetic ones included. The values in HSE06-D3(BJ), rev-vdW-DF2, RPBE and ωB97M-V are such single points on r²SCAN+rVV10's structures, and not those methods' own minima or saddles. RPBE has no dispersion term, so can put a state that dispersion binds, as it does a large adsorbed molecule, far too high.", "search": "Each changed surface was searched with the potential PET-MAD-S 1.6, learned from r²SCAN without spin, with D3(BJ) added, in 144 to 576 relaxations from random starts, short hot dynamics, ligands placed anew and hops of anions. Only forms in which every ligand is whole and bonded to the reacting atom, and no other metal atom has moved by over 1.6 Å, were counted. Those counts include a deeper search, from new starts and with more moves of anions, for the surface without its Al atom and 3 F. The vacancy was also searched without the limit on moves. More starts were then made from these states' forms and their relatives' (with other ligands, or more or fewer, on this slab or a like one), and most were first relaxed and ranked with a second learned potential. Such a start led DFT to the given form of [the surface without its Al atom and 3 F, with its other metal atoms free to change sites]. This record's counts and times leave out that ranking, and the starts that weren't kept. Molecules' shapes and spins were searched with the learned potential OrbMol-v2. DFT relaxed the lowest one or few of each, and its own lowest is given. A lower form may exist.", "crystal": "The bulk crystal is AlF₃ in the space group R-3c, relaxed in r²SCAN+rVV10, with a 5×5×5 mesh of k-points."}, "known_errors": ["This sort of step hasn't been checked against measurements on surfaces.", "A search with twice the effort and another seed led DFT to a form of one of the changed surfaces over 0.1 eV lower in 11 of 46 repeated cases (by up to 1.33 eV). Those repeats were made without any deeper search. On halides, slabs with 1.5 to 2.1 times the atoms changed 12 cases' energies by 0.076 eV on average (2.1% of their mean size), and by at most 0.22. VASP, on the same structures and where it found the same total moments, changed 26 cases' energies by 0.035 eV on average (1.3% of their mean size), and by at most 0.18. A finer k-mesh changed 24 cases' energies by 0.007 eV on average (0.2% of their mean size), and by at most 0.08.", "With two or more ligands on the atom, one search alone can miss a far lower form. ", "Molecules and crystals passed our check of the changes between like cases, against measured or tabulated enthalpies, which include the vibrations that these energies lack. r²SCAN+rVV10's mean errors, with their shares of the enthalpies' mean size, were 0.17 eV (5%) for 19 sublimations of halides, 0.10 eV (9%) for 13 gaseous dimers and adducts, 0.31 eV (33%) for 9 gas reactions that each exchange two to four F for Cl (half of it from InF₃ alone) and 0.33 eV (35%) for 4 reactions that form gaseous acetylacetonates. In the first two groups its values mostly lie above the enthalpies. On r²SCAN+rVV10's structures the four shares were 4, 8, 50 and 52% in HSE06-D3(BJ); 11, 10, 39 and 46% in rev-vdW-DF2; 43, 42, 41 and 53% in RPBE; 4, 5, 35 and 24% in ωB97M-V.", "Energies are electronic ones, extrapolated to no smearing, with no zero-point, thermal or entropy terms and no spin–orbit coupling. They hold for this slab and coverage, and the slab's size wasn't varied for this case.", "These are differences between minima. No barrier was calculated, nor any decomposition of the ligands, and each gas is the one written molecule, though some would condense or form larger ones."], "values": [{"quantity": "energy to take up the last ligand", "definition": "[the starting surface] + THF → [the surface with 1 THF on its Al atom]", "eV": {"r²SCAN+rVV10": -2.1, "HSE06-D3(BJ)": -1.89, "rev-vdW-DF2": -1.8, "RPBE": -0.72, "ωB97M-V": -2.08}, "agreement": "The 4 methods with dispersion agree on the sign, and span 0.30 eV, or 14% of r²SCAN+rVV10's value. RPBE, without dispersion, has the same sign as r²SCAN+rVV10."}, {"quantity": "energy for the atom to leave with its ligands", "definition": "[the surface with 1 THF on its Al atom] → [the surface without its Al atom and 3 F] + AlF₃(THF)", "eV": {"r²SCAN+rVV10": 5.98, "HSE06-D3(BJ)": 5.44, "rev-vdW-DF2": 4.96, "RPBE": 2.71, "ωB97M-V": 5.8}, "agreement": "The 4 methods with dispersion agree on the sign, and span 1.02 eV, or 17% of r²SCAN+rVV10's value. RPBE, without dispersion, has the same sign as r²SCAN+rVV10."}, {"quantity": "energy for the atom to leave as its plain halide", "definition": "[the starting surface] → [the surface without its Al atom and 3 F] + AlF₃", "eV": {"r²SCAN+rVV10": 5.7, "HSE06-D3(BJ)": 5.23, "rev-vdW-DF2": 4.76, "RPBE": 3.24, "ωB97M-V": 5.46}, "agreement": "The 4 methods with dispersion agree on the sign, and span 0.94 eV, or 16% of r²SCAN+rVV10's value. RPBE, without dispersion, has the same sign as r²SCAN+rVV10."}, {"quantity": "energy of the whole removal from this site", "definition": "[the starting surface] + THF → [the surface without its Al atom and 3 F] + AlF₃(THF)", "eV": {"r²SCAN+rVV10": 3.88, "HSE06-D3(BJ)": 3.55, "rev-vdW-DF2": 3.16, "RPBE": 1.99, "ωB97M-V": 3.72}, "agreement": "The 4 methods with dispersion agree on the sign, and span 0.72 eV, or 19% of r²SCAN+rVV10's value. RPBE, without dispersion, has the same sign as r²SCAN+rVV10."}, {"quantity": "energy of the vacancy's healing", "definition": "[the surface without its Al atom and 3 F] → [the surface without its Al atom and 3 F, with its other metal atoms free to change sites]", "eV": {"r²SCAN+rVV10": -0.71, "HSE06-D3(BJ)": -0.54, "rev-vdW-DF2": -0.72, "RPBE": -0.78, "ωB97M-V": -0.74}, "agreement": "The 4 methods with dispersion agree on the sign, and span 0.20 eV, or 28% of r²SCAN+rVV10's value. RPBE, without dispersion, has the same sign as r²SCAN+rVV10."}, {"quantity": "energy of the whole removal from the bulk crystal", "definition": "[one Al atom's share of the bulk crystal] + THF → AlF₃(THF)", "eV": {"r²SCAN+rVV10": 1.62, "HSE06-D3(BJ)": 1.45, "rev-vdW-DF2": 1.23, "RPBE": 0.57, "ωB97M-V": 1.51}, "agreement": "The 4 methods with dispersion agree on the sign, and span 0.39 eV, or 24% of r²SCAN+rVV10's value. RPBE, without dispersion, has the same sign as r²SCAN+rVV10."}], "notes": ["The energies of leaving and removal are to the vacancy at the atom's own site. Adding the energy of healing gives them once its neighbours have moved."], "states": {"about": "All of these are r²SCAN+rVV10's, unless a key names another method. An atom's number is its place in the cell, and a bonded neighbour is any atom within about 1.3 times the sum of the covalent radii. A slab's gap and edges are those of the whole thin slab at its k-points, surface states and underside included, so they aren't the material's own. Where a molecule has no bound empty level, its LUMO is a state of its box. The dipole is the whole cell's, and is positive where its positive end is on top. Numbers differ from state to state. Positions are those of the reacting atom, its ligands and their bonded neighbours, or of the atoms around a vacancy, with the vacuum along +z.", "each": [{"state": "the starting surface", "formula": "Al₄₈F₁₄₄", "bonded_neighbours_Å": {"Al16": "F102 1.73, F103 1.75, F101 1.76, F100 1.76, F104 1.76"}, "bonds_that_tie_it_to_the_surface_Å": {"Al16": [1.73, 1.75, 1.76, 1.76, 1.76]}, "bader_charges_e": {"Al16": 2.66}, "gap_eV": {"r²SCAN+rVV10": 6.76, "HSE06-D3(BJ)": 8.2}, "band_edges_from_the_vacuum_eV": {"r²SCAN+rVV10": {"highest_filled": -10.18, "lowest_empty": -3.42}, "HSE06-D3(BJ)": {"highest_filled": -11.37, "lowest_empty": -3.17}}, "dipole_e_Å": 0.0, "positions_Å": "Al16 10.92 3.88 14.53; F100 12.66 4.09 14.42; F101 10.80 5.52 15.13; F102 10.51 4.20 12.88; F103 9.29 3.56 15.10; F104 11.20 2.14 14.41"}, {"state": "the surface with 1 THF on its Al atom", "formula": "Al₄₈C₄H₈OF₁₄₄", "other_starts_relaxed_by_dft_lie_higher_by_eV": [0.1, 0.15], "bonded_neighbours_Å": {"Al16": "F101 1.79, F103 1.79, F100 1.80, F104 1.80, F102 1.85, O193 1.89"}, "bonds_that_tie_it_to_the_surface_Å": {"Al16": [1.79, 1.79, 1.8, 1.8, 1.85]}, "ligands'_bonds_to_metal_atoms_Å": ["THF: O193–Al16 1.89"], "rise_from_its_starting_place_Å": 0.26, "bader_charges_e": {"Al16": 2.66, "O193": -1.21, "sum over the ligands": 0.05}, "gap_eV": {"r²SCAN+rVV10": 5.57, "HSE06-D3(BJ)": 6.7}, "band_edges_from_the_vacuum_eV": {"r²SCAN+rVV10": {"highest_filled": -8.13, "lowest_empty": -2.57}, "HSE06-D3(BJ)": {"highest_filled": -9.02, "lowest_empty": -2.31}}, "dipole_e_Å": 0.92, "positions_Å": "Al16 10.98 3.83 14.79; F100 12.73 4.09 14.44; F101 10.74 5.58 15.01; F102 10.62 4.09 13.00; F103 9.24 3.51 15.01; F104 11.24 2.08 14.46; O193 11.21 3.70 16.66; C194 10.32 4.42 17.59; C195 9.89 3.33 18.54; C196 11.18 2.51 18.74; C197 12.04 2.82 17.52; H198 10.92 5.20 18.06; H199 9.51 4.86 17.02; H200 9.12 2.73 18.06; H201 9.49 3.74 19.47; H202 10.96 1.45 18.81; H203 11.70 2.82 19.65; H204 12.94 3.39 17.76; H205 12.28 1.95 16.93"}, {"state": "THF", "formula": "C₄H₈O", "bader_charges_e": {"O1": -1.09}}, {"state": "the surface without its Al atom and 3 F", "formula": "Al₄₇F₁₄₁", "other_starts_relaxed_by_dft_lie_higher_by_eV": [0.11, 0.18, 0.31], "bonded_neighbours_Å": {"F100": "Al14 1.70", "F101": "Al17 1.64", "Al35": "F176 1.64, F146 1.74, F91 1.78, F103 1.85, F141 1.87", "Al15": "F174 1.64, F98 1.77, F97 1.80, F99 1.82, F137 1.84", "Al17": "F101 1.64, F60 1.76, F114 1.81, F64 1.83, F102 1.83", "Al44": "F179 1.64, F171 1.72, F166 1.77, F167 1.85, F172 1.88", "F99": "Al43 1.78, Al15 1.82", "Al43": "F170 1.73, F168 1.75, F172 1.76, F169 1.77, F99 1.78"}, "gap_eV": {"r²SCAN+rVV10": 6.02, "HSE06-D3(BJ)": 7.42}, "dipole_e_Å": 0.46, "positions_Å": "Al15 11.12 7.30 14.75; Al17 10.87 0.34 14.80; Al35 7.53 3.87 14.70; Al43 14.56 7.33 14.50; Al44 14.53 3.80 14.86; F99 12.89 7.02 15.03; F100 10.51 4.28 12.85; F101 11.01 1.89 15.33"}, {"state": "AlF₃(THF)", "formula": "AlC₄H₈OF₃", "bonded_neighbours_Å": {"Al1": "F3 1.65, F4 1.65, F2 1.66, O5 1.87"}, "bader_charges_e": {"Al1": 2.61, "F2": -0.88, "F3": -0.88, "F4": -0.88, "O5": -1.19}, "homo_lumo_gap_eV": {"r²SCAN+rVV10": 7.76, "HSE06-D3(BJ)": 8.3}, "positions_Å": "Al1 7.02 8.85 8.48; F2 6.71 7.23 8.68; F3 6.36 9.52 7.12; F4 7.06 9.73 9.88; O5 8.84 8.81 8.04; C6 9.24 8.17 6.78; C7 10.34 7.21 7.18; C8 11.00 7.93 8.36; C9 9.80 8.48 9.10; H10 8.36 7.70 6.35; H11 9.59 8.97 6.12; H12 11.02 7.01 6.36; H13 9.90 6.26 7.51; H14 11.64 8.74 8.00; H15 11.59 7.27 8.98; H16 9.34 7.74 9.75; H17 9.98 9.40 9.66"}, {"state": "AlF₃", "formula": "AlF₃", "bonded_neighbours_Å": {"Al1": "F4 1.63, F3 1.63, F2 1.63"}, "bader_charges_e": {"Al1": 2.6, "F4": -0.87}}, {"state": "the surface without its Al atom and 3 F, with its other metal atoms free to change sites", "formula": "Al₄₇F₁₄₁", "other_starts_relaxed_by_dft_lie_higher_by_eV": [0.34, 0.46, 0.76, 0.89], "bonded_neighbours_Å": {"Al44": "F101 1.77, F100 1.78, F99 1.81, F91 1.90, F102 1.93, F142 1.97", "F102": "Al17 1.89, Al44 1.93", "F99": "Al44 1.81, Al15 1.90", "F100": "Al44 1.78, Al14 1.80", "F101": "Al44 1.77, Al35 1.84", "Al35": "F177 1.63, F175 1.81, F104 1.82, F178 1.83, F101 1.84", "Al16": "F136 1.76, F149 1.78, F105 1.80, F178 1.82, F104 1.82, F103 1.83", "Al33": "F171 1.63, F148 1.77, F147 1.80, F172 1.81, F166 1.89"}, "gap_eV": {"r²SCAN+rVV10": 6.68, "HSE06-D3(BJ)": 8.1}, "dipole_e_Å": 0.27}]}, "run_times": ["r²SCAN+rVV10 relaxation in our DFT code, with the learned potential PET-MAD choosing the steps, 13 runs (188 to 205 atoms): 57 to 247 s each on 16 vCPUs (AMD EPYC, AMD EPYC 9755, Intel Xeon, Intel Xeon 6975P-C).", "r²SCAN+rVV10 single point in our DFT code, with a search for lower electronic states, 13 runs (188 to 205 atoms): 75 to 340 s each on 16 vCPUs (AMD EPYC, AMD EPYC 9755, Intel Xeon, Intel Xeon 6975P-C).", "search for low forms with the learned potential PET-MAD and D3(BJ), 3 runs (188 to 205 atoms): 4,120 to 7,490 s each on 16 vCPUs (AMD EPYC).", "search for low forms with the learned potential PET-MAD and D3(BJ), 3 runs (188 to 192 atoms): 2,976 to 3,801 s each on 32 vCPUs (AMD EPYC).", "rev-vdW-DF2 single point in our DFT code, with a search for lower electronic states, 4 runs (188 to 205 atoms): 57 to 162 s each on 16 vCPUs (AMD EPYC, AMD EPYC 9755).", "RPBE single point in our DFT code, with a search for lower electronic states, 4 runs (188 to 205 atoms): 40 to 228 s each on 16 vCPUs (AMD EPYC, AMD EPYC 9755, Intel Xeon).", "HSE06-D3(BJ) single point in our DFT code, with a search for lower electronic states, 2 runs (188 to 192 atoms): 16 to 24 s each on one H200.", "ωB97M-V single point in our DFT code, with a search for lower electronic states, 2 runs (188 to 192 atoms): 45 to 52 s each on one H200.", "HSE06-D3(BJ) single point in our DFT code, with a search for lower electronic states (205 atoms): 549 s on 16 vCPUs (AMD EPYC).", "a run of our DFT code that needed more memory (205 atoms): 1,566 s on 16 vCPUs (Intel Xeon).", "ωB97M-V single point in our DFT code, with a search for lower electronic states, 2 runs (188 to 205 atoms): 46 to 49 s each on one H100.", "search for a molecule's low forms with the learned potential OrbMol-v2, 3 runs (4 to 17 atoms): 20 to 36 s each on 8 vCPUs (AMD EPYC, Intel Xeon).", "r²SCAN+rVV10 relaxation of a molecule in our DFT code, with the learned potential OrbMol-v2 choosing the steps, 3 runs (4 to 17 atoms): 13 to 40 s each on 16 vCPUs (AMD EPYC, Intel Xeon).", "r²SCAN+rVV10 single point of a molecule in our DFT code, with a search for lower electronic states, 3 runs (4 to 17 atoms): 29 to 104 s each on 8 vCPUs (AMD EPYC, Intel Xeon).", "rev-vdW-DF2 single point of a molecule in our DFT code, with a search for lower electronic states, 3 runs (4 to 17 atoms): 18 to 68 s each on 8 vCPUs (AMD EPYC, Intel Xeon).", "RPBE single point of a molecule in our DFT code, with a search for lower electronic states, 3 runs (4 to 17 atoms): 10 to 37 s each on 8 vCPUs (AMD EPYC, Intel Xeon).", "HSE06-D3(BJ) single point of a molecule in our DFT code, with a search for lower electronic states, 2 runs (4 to 13 atoms): 20 to 38 s each on 8 vCPUs (AMD EPYC).", "a run of our DFT code that needed more memory (13 atoms): 41 s on 8 vCPUs (AMD EPYC).", "ωB97M-V single point of a molecule in our DFT code, with a search for lower electronic states (13 atoms): 18 s on one H200.", "HSE06-D3(BJ) single point of a molecule in our DFT code, with a search for lower electronic states (17 atoms): 40 s on 16 vCPUs (AMD EPYC).", "ωB97M-V single point of a molecule in our DFT code, with a search for lower electronic states (17 atoms): 129 s on 16 vCPUs (AMD EPYC).", "ωB97M-V single point of a molecule in our DFT code, with a search for lower electronic states (4 atoms): 63 s on 8 vCPUs (AMD EPYC).", "HSE06-D3(BJ) single point in our DFT code, with a search for lower electronic states (188 atoms): 29 s on one H100.", "r²SCAN+rVV10 single point of the bulk crystal in our DFT code, with a search for lower electronic states (8 atoms): 4 s on 16 vCPUs (AMD EPYC).", "rev-vdW-DF2 single point of the bulk crystal in our DFT code, with a search for lower electronic states (8 atoms): 4 s on 16 vCPUs (AMD EPYC).", "RPBE single point of the bulk crystal in our DFT code, with a search for lower electronic states (8 atoms): 3 s on 16 vCPUs (AMD EPYC).", "HSE06-D3(BJ) single point of the bulk crystal in our DFT code, with a search for lower electronic states (8 atoms): 42 s on 16 vCPUs (AMD EPYC).", "ωB97M-V single point of the bulk crystal in our DFT code, with a search for lower electronic states (8 atoms): 23 s on one H200."]}